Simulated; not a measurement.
{"material": "amorphous SiO₂/largely crystalline HfO₂ with an oxide layer of 50% V and 50% Y", "family": "dipole layers between amorphous silica and largely crystalline hafnia", "design": {"dopant": "V", "codopant": "Y", "share": 50}, "added_cations_1e14_per_cm2": {"V": 3.63, "Y": 3.63}, "method": "Learned potentials made this structure. NEP89 quenched the two films, and PET-MAD relaxed them, and then, with every mass set to 25 u, melted the middle of the stack at 5000 K, held it at 3200 K for 4.5 ps, cooled it to 1400 K in 9 ps and then to 100 K, and relaxed it. r²SCAN at 500 eV (PAW, Γ point, dipole correction) then relaxed it for up to 12 steps, towards 0.12 eV/Å. Atoms tagged 0 stayed where the potentials put them, and those tagged 2 moved as one body. The undoped stacks' and crystalline oxides' values were calculated beforehand in the DFT code, with the same PAW files. A threshold shift is the vacuum step of a blank, which is the same stack with a layer of HfO₂, less this stack's.", "check_against_measurements": "This method missed its check: for six elements, differences between mean shifts were 0.32 V off, where 0.25 was allowed and predicting no change gives 0.44. That supports a large change's direction, and not its size. The other quantities are unchecked. No measured shift was compared for V. Measured with Y alone, in other stacks: −0.14 V for 0.1 nm of its oxide, and −0.22 V for 0.7 nm (Zheng et al., IEEE Transactions on Electron Devices, 2022).", "limits": "There is no silicon channel, gate metal or fixed charge, and the layer was put at the interface by hand. The potentials have no explicit long-range electrostatics. PET-MAD's energies favour large dipoles more than r²SCAN's do, so it probably exaggerates differences between layers. The slab's free faces can set its gap. The melt's height is fixed by an assumed volume for each oxide, which the added thickness mostly repeats.", "note": "This is one small glass. Its step scatters from glass to glass by 0.6 to 1.2 V, depending on the layer, so only the mean of many is a prediction. A state's shares are as the DFT code divides it among the atoms, and another division would give other shares.", "zero_of_the_shifts": "The blank only adds HfO₂ to HfO₂, which should shift nothing, yet its vacuum step lies 0.26 ± 0.05 V from that of the stack with no layer, for an unknown cause. So the zero of these shifts is unsure by about that much, and those from the blank were mostly more negative than the measured ones. This layer's mean shift is negative from the blank and positive from the stack with no layer, so the calculation doesn't show which way it moves a threshold.", "threshold_shift_of_all_cells_V": {"mean": -0.261, "standard_error": 0.068, "cells": 127, "mean_from_the_stack_with_no_layer": 0.007}, "r2SCAN": {"vacuum_step_hafnia_less_silica_eV": -1.461, "slab_gap_eV": 2.367, "highest_filled_state_shares": {"Si": 0.0, "O": 0.94, "Hf": 0.06, "V": 0.0, "Y": 0.0}, "lowest_empty_state_shares": {"Si": 0.0, "O": 0.25, "Hf": 0.01, "V": 0.73, "Y": 0.0}, "threshold_shift_V": -0.941, "largest_force_left_eV_per_angstrom": 0.149, "dopants": {"V": {"effective_coordination_number": 3.64, "oxygen_bond_angstrom": 1.714, "share_of_its_oxygens_on_Si": 0.07, "share_of_its_oxygens_on_Hf": 0.4}, "Y": {"effective_coordination_number": 5.6, "oxygen_bond_angstrom": 2.286, "share_of_its_oxygens_on_Si": 0.37, "share_of_its_oxygens_on_Hf": 0.47}}, "Si_O_Si_bridges": 43, "oxygens_on_one_Si": 10, "O_O_bonds": 0}, "structure_from_the_learned_potentials": {"cell_angstrom": [10.5, 10.5, 30.0], "elements": "Si O O O O O Si Si Si O O Si O O O O Si O Si O O Si Si O O O Si O O Si O O Si Si O Si O Si O O Si Si Si O O O O O Si O O O O O O O O O Si O O O Si O Si O Si O O O Si O Hf Hf Hf O O O O O O O O O O O O Hf Hf Hf O O Hf Hf Hf O Hf Hf O Hf Hf O O O O O Hf O O O Hf Hf O Hf O O O Hf O Hf O O O O O O O O Hf O O O O O O Hf Hf Hf O Hf O O O O O O O O O V V Y O O O V V O O Y Y O O O O O O Y", "tags": "111000101110100101011000000101000111100011001001010100101011011010010101222211222112211111121122212121211122111121112212211112222212212122211122111111111111111111111111", "positions_angstrom": [[9.862, 6.463, 11.152], [9.008, 5.531, 10.118], [4.064, 10.084, 9.868], [1.648, 9.165, 5.865], [3.771, 7.743, 5.487], [7.476, 1.032, 6.128], [3.628, 3.298, 12.805], [8.667, 5.42, 8.541], [7.686, 6.369, 13.293], [4.034, 2.372, 11.478], [6.408, 3.373, 11.438], [5.131, 8.196, 6.274], [10.382, 9.925, 12.769], [7.151, 5.95, 8.421], [3.136, 3.356, 7.43], [7.771, 6.979, 14.766], [9.757, 3.975, 6.518], [9.076, 6.566, 12.54], [4.71, 3.02, 7.402], [2.868, 4.564, 12.163], [1.942, 4.274, 9.626], [0.182, 9.459, 6.481], [2.316, 7.725, 6.183], [6.136, 0.165, 8.15], [9.752, 8.157, 6.143], [8.655, 4.036, 7.707], [6.038, 0.501, 6.59], [1.854, 9.352, 11.155], [9.465, 2.635, 5.713], [1.546, 4.327, 11.225], [4.958, 1.707, 6.464], [1.26, 6.576, 5.764], [10.224, 6.617, 6.328], [3.341, 8.98, 10.812], [2.86, 2.463, 13.967], [5.387, 2.462, 10.547], [9.894, 1.99, 14.289], [5.891, 5.716, 7.432], [1.317, 1.88, 8.732], [0.708, 3.971, 7.236], [5.689, 10.274, 9.654], [6.499, 3.489, 13.09], [0.189, 0.71, 8.89], [9.818, 6.382, 7.9], [6.547, 7.149, 12.385], [0.458, 9.828, 8.057], [9.933, 0.17, 5.765], [6.115, 1.022, 10.568], [9.016, 1.282, 6.481], [6.975, 2.247, 14.014], [6.062, 6.858, 6.258], [10.369, 0.246, 10.387], [9.345, 1.273, 8.102], [4.539, 5.926, 8.324], [3.505, 7.524, 10.147], [2.402, 7.455, 7.793], [10.101, 8.027, 10.71], [9.585, 5.311, 5.59], [0.203, 9.41, 11.308], [6.221, 9.647, 13.263], [4.741, 8.423, 7.845], [4.325, 8.74, 12.139], [5.437, 5.291, 17.45], [5.104, 2.772, 8.946], [6.025, 8.608, 12.027], [5.697, 9.625, 5.767], [1.774, 3.389, 8.301], [0.758, 5.729, 11.392], [5.662, 4.224, 6.832], [7.358, 4.804, 13.38], [3.788, 7.325, 8.6], [6.365, 9.01, 10.484], [4.318, 4.657, 24.073], [7.818, 9.909, 24.092], [6.067, 1.992, 22.977], [7.818, 0.877, 22.699], [2.573, 7.448, 20.872], [6.035, 2.099, 20.817], [6.069, 8.615, 24.461], [4.319, 3.404, 22.489], [7.821, 8.658, 22.506], [6.92, 9.088, 16.444], [0.883, 2.119, 18.768], [6.065, 5.804, 24.506], [6.064, 0.558, 24.513], [7.056, 5.08, 17.853], [7.718, 2.622, 18.82], [2.483, 6.254, 18.987], [4.262, 3.646, 20.317], [7.905, 8.783, 20.353], [3.739, 7.839, 18.628], [4.318, 0.876, 22.691], [4.154, 8.789, 20.356], [9.744, 6.366, 19.108], [4.317, 9.911, 24.088], [0.817, 0.878, 22.692], [0.817, 4.658, 24.079], [7.602, 7.24, 16.698], [4.32, 8.656, 22.505], [9.422, 1.066, 19.139], [7.816, 4.656, 24.077], [3.886, 8.384, 14.946], [2.567, 0.561, 24.509], [4.253, 5.144, 18.528], [4.465, 2.503, 18.643], [2.62, 4.822, 20.473], [2.569, 7.246, 22.986], [9.564, 3.365, 24.452], [9.219, 4.882, 20.325], [0.844, 7.586, 18.983], [0.972, 3.509, 20.352], [0.934, 8.969, 20.435], [9.57, 8.617, 24.462], [7.613, 3.79, 20.508], [9.529, 7.532, 20.864], [9.741, 10.079, 20.489], [7.818, 6.132, 22.693], [9.567, 1.995, 22.981], [2.082, 6.27, 16.907], [9.569, 7.248, 22.987], [2.569, 5.805, 24.506], [2.569, 2.374, 20.882], [9.608, 2.291, 20.754], [7.68, 0.014, 19.241], [0.771, 4.962, 18.858], [2.569, 3.365, 24.444], [0.813, 3.404, 22.495], [9.569, 0.56, 24.513], [2.568, 1.994, 22.975], [7.817, 3.405, 22.492], [0.812, 3.917, 16.012], [9.567, 5.805, 24.507], [0.819, 6.129, 22.693], [8.11, 7.64, 18.7], [0.818, 8.655, 22.505], [7.35, 3.246, 16.883], [0.818, 9.912, 24.088], [6.068, 7.247, 22.985], [6.066, 3.363, 24.446], [5.973, 1.219, 18.963], [9.588, 6.351, 17.005], [6.088, 7.999, 20.815], [4.319, 6.13, 22.688], [2.568, 8.617, 24.459], [2.551, 10.028, 20.326], [5.397, 4.022, 16.39], [5.132, 9.964, 19.008], [8.768, 3.932, 15.701], [6.254, 1.515, 16.833], [4.188, 9.634, 13.932], [10.032, 2.729, 15.762], [4.081, 2.178, 16.011], [5.956, 4.739, 20.578], [4.965, 3.786, 13.58], [0.622, 6.308, 14.706], [0.641, 5.734, 16.169], [1.55, 0.85, 17.673], [0.387, 10.203, 18.16], [0.87, 2.956, 11.696], [7.124, 0.303, 14.979], [4.672, 8.941, 17.012], [9.065, 1.728, 16.919], [4.874, 0.291, 15.124], [2.774, 10.34, 13.53], [1.173, 1.445, 16.158], [5.578, 6.788, 16.825], [3.172, 0.391, 17.344], [1.046, 1.303, 13.033]]}, "structure_after_r2SCAN": {"cell_angstrom": [10.5, 10.5, 30.0], "elements": "Si O O O O O Si Si Si O O Si O O O O Si O Si O O Si Si O O O Si O O Si O O Si Si O Si O Si O O Si Si Si O O O O O Si O O O O O O O O O Si O O O Si O Si O Si O O O Si O Hf Hf Hf O O O O O O O O O O O O Hf Hf Hf O O Hf Hf Hf O Hf Hf O Hf Hf O O O O O Hf O O O Hf Hf O Hf O O O Hf O Hf O O O O O O O O Hf O O O O O O Hf Hf Hf O Hf O O O O O O O O O V V Y O O O V V O O Y Y O O O O O O Y", "tags": "111000101110100101011000000101000111100011001001010100101011011010010101222211222112211111121122212121211122111121112212211112222212212122211122111111111111111111111111", "positions_angstrom": [[9.808, 6.562, 11.11], [8.986, 5.561, 10.114], [3.993, 10.129, 9.831], [1.648, 9.165, 5.865], [3.771, 7.743, 5.487], [7.476, 1.032, 6.128], [3.501, 3.475, 12.7], [8.667, 5.42, 8.541], [7.653, 6.61, 13.248], [3.972, 2.545, 11.415], [6.399, 3.423, 11.514], [5.131, 8.196, 6.274], [10.402, 10.057, 12.795], [7.151, 5.95, 8.421], [3.136, 3.356, 7.43], [7.755, 7.398, 14.625], [9.757, 3.975, 6.518], [9.056, 6.517, 12.515], [4.71, 3.02, 7.402], [2.841, 4.78, 12.043], [1.942, 4.37, 9.549], [0.182, 9.459, 6.481], [2.316, 7.725, 6.183], [6.136, 0.165, 8.15], [9.752, 8.157, 6.143], [8.655, 4.036, 7.707], [6.038, 0.501, 6.59], [1.791, 9.212, 11.118], [9.465, 2.635, 5.713], [1.519, 4.514, 11.122], [4.958, 1.707, 6.464], [1.26, 6.576, 5.764], [10.224, 6.617, 6.328], [3.306, 8.995, 10.781], [2.671, 2.722, 13.868], [5.361, 2.553, 10.563], [9.709, 2.699, 13.912], [5.891, 5.716, 7.432], [1.317, 1.88, 8.732], [0.708, 3.971, 7.236], [5.62, 10.357, 9.637], [6.383, 3.748, 13.132], [0.189, 0.71, 8.89], [9.818, 6.382, 7.9], [6.57, 7.363, 12.292], [0.458, 9.828, 8.057], [9.933, 0.17, 5.765], [6.024, 1.09, 10.594], [9.016, 1.282, 6.481], [6.912, 2.722, 14.286], [6.062, 6.858, 6.258], [10.408, 0.305, 10.406], [9.345, 1.273, 8.102], [4.539, 5.926, 8.324], [3.553, 7.537, 10.148], [2.402, 7.455, 7.793], [9.923, 8.159, 10.758], [9.585, 5.311, 5.59], [0.184, 9.472, 11.348], [6.164, 9.9, 13.19], [4.741, 8.423, 7.845], [4.314, 8.844, 12.096], [5.196, 5.681, 17.145], [5.104, 2.772, 8.946], [6.005, 8.81, 11.993], [5.697, 9.625, 5.767], [1.774, 3.389, 8.301], [0.765, 5.933, 11.248], [5.662, 4.224, 6.832], [7.111, 5.118, 13.472], [3.788, 7.325, 8.6], [6.346, 9.13, 10.44], [4.061, 5.156, 23.782], [7.561, 10.409, 23.801], [5.811, 2.492, 22.686], [7.561, 1.377, 22.408], [2.319, 7.912, 20.592], [5.798, 2.581, 20.532], [5.812, 9.114, 24.17], [4.062, 3.903, 22.198], [7.565, 9.158, 22.215], [6.678, 9.418, 16.317], [0.558, 2.534, 18.342], [5.809, 6.304, 24.215], [5.808, 1.058, 24.222], [6.837, 5.506, 17.484], [7.501, 3.05, 18.474], [2.252, 6.682, 18.711], [4.022, 4.106, 20.013], [7.654, 9.23, 20.083], [3.529, 8.24, 18.368], [4.061, 1.376, 22.4], [3.886, 9.248, 20.076], [9.528, 6.806, 18.874], [4.06, 10.41, 23.798], [0.56, 1.377, 22.401], [0.561, 5.158, 23.788], [7.374, 7.544, 16.536], [4.063, 9.156, 22.214], [9.132, 1.482, 18.849], [7.559, 5.156, 23.786], [3.529, 8.864, 14.749], [2.311, 1.06, 24.218], [4.024, 5.556, 18.24], [4.182, 2.921, 18.354], [2.372, 5.264, 20.192], [2.312, 7.746, 22.695], [9.307, 3.864, 24.161], [8.976, 5.33, 20.086], [0.626, 8.015, 18.708], [0.714, 3.926, 20.046], [0.67, 9.426, 20.14], [9.314, 9.117, 24.171], [7.378, 4.223, 20.188], [9.307, 8.014, 20.593], [9.472, 10.551, 20.214], [7.562, 6.632, 22.402], [9.31, 2.495, 22.69], [1.833, 6.618, 16.649], [9.312, 7.747, 22.696], [2.313, 6.305, 24.216], [2.298, 2.821, 20.567], [9.36, 2.743, 20.438], [7.393, 0.436, 18.977], [0.522, 5.372, 18.576], [2.312, 3.865, 24.153], [0.556, 3.904, 22.204], [9.312, 1.06, 24.222], [2.311, 2.493, 22.684], [7.56, 3.904, 22.201], [0.777, 4.12, 15.879], [9.311, 6.305, 24.216], [0.562, 6.629, 22.402], [7.864, 8.035, 18.482], [0.561, 9.155, 22.214], [7.136, 3.606, 16.464], [0.561, 10.411, 23.797], [5.812, 7.747, 22.694], [5.81, 3.862, 24.155], [5.712, 1.664, 18.7], [9.391, 6.776, 16.812], [5.831, 8.479, 20.535], [4.062, 6.629, 22.397], [2.311, 9.117, 24.168], [2.283, 10.475, 20.029], [5.159, 4.395, 16.126], [4.817, 10.44, 18.719], [8.779, 4.446, 15.713], [5.987, 1.866, 16.656], [4.091, 10.002, 13.709], [9.88, 3.104, 15.497], [3.895, 2.565, 15.832], [5.731, 5.19, 20.239], [4.818, 3.904, 13.527], [0.369, 6.445, 14.52], [0.395, 5.955, 16.01], [1.177, 1.21, 17.291], [0.075, 10.563, 17.898], [0.847, 3.148, 11.602], [7.0, 0.593, 15.001], [4.429, 9.32, 16.76], [8.709, 1.998, 16.46], [4.73, 0.654, 14.912], [2.826, 10.777, 13.035], [0.72, 1.573, 15.695], [5.308, 7.164, 16.491], [2.807, 0.809, 17.024], [0.88, 1.546, 13.013]]}, "run_times": ["melt and quench of 2 cells with the learned potential PET-MAD, 64 runs (168 atoms): 2,280 to 5,525 s each on 4 vCPUs (AMD EPYC, Intel Xeon).", "r²SCAN relaxation, 128 runs (168 atoms): 89 to 735 s each on 16 vCPUs (AMD EPYC, Intel Xeon).", "HSE06 single point, 4 runs (168 atoms): 454 to 712 s each on 16 vCPUs (AMD EPYC)."]}